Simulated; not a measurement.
{"formula": "Al17O21N3", "space_group": "P1", "property": "spontaneous polarisation and its reversal", "method": {"name": "r²SCAN, by the Berry phase along a path from a relaxed non-polar structure, at 0 K", "program": "The DFT code, with our own scripts for that structure, the path, the branch and the barrier", "known_error": "The error of these figures isn't known, since our tests against measurement counted no such run."}, "notes": ["References were sought only in the crystal's primitive cell. An antipolar order that needs a larger cell wasn't tried, and could lie far lower, even below the crystal.", "The search can miss a real ferroelectric, as in our tests it did NaNO₂, which reverses by turning its groups.", "The remaining notes are on the crystal's structure and ground state.", "The gap in r²SCAN is typically 20 to 30% too narrow, by our tests."], "caution": "Some of these results are doubtful; see the notes after them.", "structure": {"cell": {"a": 5.656, "b": 7.923, "c": 9.643, "alpha": 66.24, "beta": 73, "gamma": 89.6}, "sites": [["Al", "1a", 0, 0, 0], ["Al", "1a", 0.0035, 0.9971, 0.5058], ["Al", "1a", 0.0824, 0.7012, 0.8335], ["Al", "1a", 0.1705, 0.1707, 0.6706], ["Al", "1a", 0.1809, 0.6571, 0.1637], ["Al", "1a", 0.2632, 0.6252, 0.5082], ["Al", "1a", 0.3358, 0.3366, 0.8489], ["Al", "1a", 0.3517, 0.3309, 0.3306], ["Al", "1a", 0.419, 0.0327, 0.1677], ["Al", "1a", 0.5026, 0.9963, 0.5072], ["Al", "1a", 0.5951, 0.9652, 0.8413], ["Al", "1a", 0.6521, 0.6619, 0.6833], ["Al", "1a", 0.6692, 0.6589, 0.1627], ["Al", "1a", 0.744, 0.3687, 0.505], ["Al", "1a", 0.8243, 0.3295, 0.8465], ["Al", "1a", 0.8287, 0.8228, 0.3447], ["Al", "1a", 0.9233, 0.294, 0.1779], ["O", "1a", 0.0096, 0.2475, 0.0021], ["O", "1a", 0.0145, 0.2391, 0.5029], ["O", "1a", 0.1456, 0.904, 0.1723], ["O", "1a", 0.1682, 0.4164, 0.1891], ["O", "1a", 0.1678, 0.4046, 0.6833], ["O", "1a", 0.1694, 0.9242, 0.6612], ["O", "1a", 0.3206, 0.089, 0.843], ["O", "1a", 0.3272, 0.0814, 0.3427], ["O", "1a", 0.338, 0.5754, 0.8327], ["O", "1a", 0.3429, 0.5828, 0.3256], ["O", "1a", 0.4944, 0.7577, 0.0202], ["O", "1a", 0.504, 0.2407, 0.9958], ["O", "1a", 0.6619, 0.4175, 0.6837], ["O", "1a", 0.6679, 0.4205, 0.1813], ["O", "1a", 0.6804, 0.9111, 0.6662], ["O", "1a", 0.6897, 0.9046, 0.1726], ["O", "1a", 0.8415, 0.0676, 0.3468], ["O", "1a", 0.8399, 0.5764, 0.8219], ["O", "1a", 0.8477, 0.5951, 0.326], ["O", "1a", 0.9982, 0.7589, 0.5003], ["O", "1a", 1.0001, 0.7455, 0.0138], ["N", "1a", 0.4823, 0.2355, 0.5063], ["N", "1a", 0.5239, 0.7585, 0.506], ["N", "1a", 0.8615, 0.0944, 0.8359]], "relaxed_in": "r²SCAN", "starting_structure": "a calculated one from the Materials Project"}, "values": {"spontaneous_polarisation_μC_per_cm2": null, "switching_barrier_upper_bound_meV_per_atom": null, "polar_well_depth_upper_bound_meV_per_atom": null, "ideal_switching_field_upper_bound_MV_per_cm": null}, "ground_state": {"method": "r²SCAN", "program": "dft", "energy_above_hull_meV_per_atom": 52, "magnetic_order": "none"}, "notes_on_the_results": {"notes": ["This run failed a check, so its figures are only in these notes, as calculated, and aren't given as values. The route that was found is so long and so high that it says little of the crystal's own polarisation.", "The polarisation came out as 78.2 μC/cm², along [1 0.72 −0.51]. The polarisation is the change from the reference, a non-polar structure halfway to the reversed crystal, on the one branch that the Berry phase follows over 11 points of a path from there to the crystal, which are interpolated and not relaxed. It is the charge that this route carries, and one that moves other atoms, or turns whole molecules, can give another size or the opposite sign.", "Relaxed with its symmetry held, the reference has space group P-1, and came out 264 meV per atom above the crystal.", "With its own axes and origin, it has a = 5.853 Å, b = 8.24 Å, c = 9.246 Å, alpha = 111.12°, beta = 100.85° and gamma = 91.01°, with Al at 1a (0, 0, 0), Al at 2i (0.037, 0.3902, 0.8623), Al at 2i (0.1825, 0.3301, 0.2858), Al at 2i (0.2079, 0.4458, 0.6284), Al at 2i (0.2207, 0.0623, 0.7411), Al at 2i (0.2409, 0.9709, 0.3994), Al at 2i (0.425, 0.6822, 0.1696), Al at 2i (0.4371, 0.7314, 0.5391), Al at 2i (0.4606, 0.7924, 0.8731), O at 1g (0, 0.5, 0.5), O at 2i (0.0378, 0.5562, 0.7797), O at 2i (0.0407, 0.8506, 0.1759), O at 2i (0.2015, 0.8969, 0.8339), O at 2i (0.2189, 0.5138, 0.0512), O at 2i (0.2377, 0.1457, 0.1255), O at 2i (0.2546, 0.2505, 0.4484), O at 2i (0.2732, 0.3098, 0.7483), O at 2i (0.3094, 0.7333, 0.3491), O at 2i (0.4513, 0.9717, 0.625), O at 2i (0.4986, 0.1866, 0.9281), N at 1b (0, 0, 0.5) and N at 2i (0.4697, 0.6065, 0.676).", "From the reference to the crystal, the crystal's sites move along the polarisation by Al1 +1.20, Al2 +1.07, Al3 +0.59, Al4 +0.29, Al5 −0.37, Al6 +0.54, Al7 +0.81, Al8 +1.00, Al9 +0.43, Al10 −0.40, Al11 +0.37, Al12 +0.66, Al13 +0.62, Al14 +0.13, Al15 +0.52, Al16 −0.78, Al17 +0.08, O1 −0.08, O2 −0.63, O3 −0.70, O4 +0.12, O5 +1.06, O6 −1.39, O7 +0.32, O8 −0.50, O9 +0.52, O10 −0.61, O11 −0.28, O12 +0.43, O13 +0.50, O14 +0.23, O15 +0.54, O16 +0.01, O17 +1.46, O18 −0.50, O19 +0.50, O20 −0.62, O21 −0.38, N1 −1.08, N2 +1.43 and N3 +0.33 Å, measured from the mean of the O atoms. The largest shift in any direction is 1.98 Å, of Al.", "Barrier to reversal: at most 888 meV per atom, at 40% of the way from the crystal to the reference. The points between the two are interpolated and not relaxed, so the hump may be far smaller or absent on a better path, and another route could be easier. Without the hump, the barrier would be the reference's own height.", "Ideal switching field: at most 821 MV/cm, from the path's steepest slope of the energy against the polarisation, with the whole crystal turning over at once. Real crystals switch at far lower fields, by moving the walls between domains, if they don't break down first.", "The path has a gap at every point that was calculated, and the reference's is 2.73 eV.", "The search found only far references, which take a large shear, or a shift of over 1.2 Å for some atom or 0.56 Å as a root mean square. A real crystal may well not switch by so long a route.", "A path with a barrier of over 300 meV per atom doesn't show that a field could reverse the crystal."]}, "run_times": {"this_property": ["r²SCAN relaxation, 2 runs (41 atoms, 36 k-points): 8 s (2 steps) and 33 s (15 steps) on 16 vCPUs (AMD EPYC).", "r²SCAN single point (41 atoms, 112 k-points): 23 s on 16 vCPUs (AMD EPYC).", "r²SCAN single point with band energies, 2 runs (41 atoms, 36 k-points): 13 s (bands at 29 k-points) and 24 s (bands at 117 k-points) on 16 vCPUs (AMD EPYC).", "r²SCAN single point with Berry-phase polarisation, 11 runs (41 atoms, 60 k-points): 16 to 23 s each on 16 vCPUs (AMD EPYC), summing to 3.6 min.", "Together these used 84 vCPU-minutes."]}}